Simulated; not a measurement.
{"formula": "CaVF6", "space_group": "P-1", "property": "effective masses", "method": {"name": "r²SCAN+U without spin–orbit coupling or phonons, as the bare bands' conductivity masses, averaged over each edge's carriers at 300 K", "program": "The DFT code and BoltzTraP2 26.3.1"}, "notes": ["A carrier's mass is the harmonic mean over directions.", "The distance to the next band is the least at one k-point, among the states within 0.1 eV of the edge.", "A density-of-states mass is that of one band with both spins which would hold as many carriers.", "The moments are held in their order, which a real crystal may have lost at 300 K. Another order, even of nearly the same energy, can halve or double a heavy mass.", "These masses can depend strongly on the U, and with the same U two codes differed by a quarter in one of our tests. Real carriers in such a crystal may hop as small polarons, which are left out.", "Coordinates of k are in the reciprocal axes of the conventional cell.", "The remaining notes are on the crystal's structure and ground state.", "The crystal's structure is within 0.1 Å of space group R-3.", "In our tests on five chlorides and bromides, the gap in r²SCAN with a U was up to 1.5 eV too narrow. We have tested no fluoride, whose gap may be several eV too narrow.", "r²SCAN+U can choose the wrong magnetic order, or give one to a crystal that really has none.", "A U can give moments to a compound with one d electron that really has none, as it does the metal SrVO₃, and VO₂, whose ions really pair.", "With a U, an order of the d orbitals can distort a crystal far more than it really does."], "caution": "Some of these results are doubtful; see the notes after them.", "values": {"electron_mass_mₑ": 18, "electron_masses_by_direction_mₑ": {"at 38° from the normal to the bc plane": 12, "at 17° from the normal to the ac plane": 19, "at 26° from a": 27}, "electron_density_of_states_mass_mₑ": 13, "effective_density_of_conduction_states_at_300_K_per_cm3": 1.2e+21, "conduction_bottom_at": "Γ", "distance_to_the_next_conduction_band_of_its_spin_eV": 0.0, "distance_to_the_conduction_bottom_of_the_other_spin_eV": 0.73, "hole_mass_mₑ": 21, "hole_masses_by_direction_mₑ": {"at 31° from c": 11, "at 40° from the normal to the bc plane": 32, "at 36° from b": 46}, "hole_density_of_states_mass_mₑ": 14, "effective_density_of_valence_states_at_300_K_per_cm3": 1.3e+21, "valence_top_at": "zone-boundary point k = (0, 0, 0.5)", "distance_to_the_next_valence_band_of_its_spin_eV": 2.67, "distance_to_the_valence_top_of_the_other_spin_eV": 2.72}, "structure": {"cell": {"a": 5.362, "b": 5.362, "c": 5.699, "alpha": 62.13, "beta": 62.45, "gamma": 60.53}, "sites": [["Ca", "1a", 0, 0, 0], ["V", "1h", 0.5, 0.5, 0.5], ["F", "2i", 0.1669, 0.3909, 0.7204], ["F", "2i", 0.2789, 0.8379, 0.2733], ["F", "2i", 0.3843, 0.7168, 0.7278]], "relaxed_in": "r²SCAN+U (U = 1 eV on V)", "starting_structure": "a calculated one from the Materials Project"}, "ground_state": {"method": "r²SCAN+U", "program": "dft", "energy_above_hull_meV_per_atom": 0, "magnetic_order": "ferromagnetic", "kind_of_order_is_decided_in_this_method": false}, "notes_on_the_results": {"notes": ["HSE06 puts the valence top at zone-boundary point k = (0.5, 0.5, 0.5), so the holes' masses may differ from these.", "The gap of these bands, 1.40 eV, is well under HSE06's, 3.33, but HSE06 can overstate the gaps of such compounds, so either may be the nearer.", "The remaining notes are on the crystal's structure and ground state.", "The crystal's relaxation began in space group R-3 with 8 atoms in the primitive cell, and didn't keep that symmetry.", "The magnetic order is undecided, since the lowest states are too close to rank with confidence.", "The gap depends on the order: in r²SCAN+U and on the same k-points, another state, with opposed spins and no net moment, has a gap that is 0.07 eV wider."], "on_the_method": {"known_error": "We have no test on magnets or on bands as narrow as its electrons' and holes', whose masses depend strongly on the functional and the U, and whose real carriers often hop as small polarons."}}, "run_times": {"this_property": ["r²SCAN+U single point with band energies, 5 runs (8 atoms, 392 k-points, spin-polarised): from 12 s (bands at 1 k-point) to 99 s (bands at 305 k-points) on 16 vCPUs, summing to 2.9 min.", "BoltzTraP2, band interpolation and Boltzmann transport (8 atoms, 3 bands, 491 irreducible k-points): 6 s on 4 vCPUs (Intel Xeon).", "Together these used 47 vCPU-minutes."]}}